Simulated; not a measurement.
{"formula": "MnNi2RhN", "space_group": "P4/mmm", "property": "orbital make-up of the electronic states", "method": {"name": "r²SCAN, with Löwdin's projections of the states", "program": "our DFT code", "known_error": "In our tests on 61 crystals, our DFT code and VASP agreed within 0.05 eV on a centre and 1 point on a share nine times in ten, but another choice of orbitals often changes a share by 10 to 60% of itself, and typically moves a centre by 0.1 eV, or by 0.3 for an early metal's d and 0.7 for a metal's p."}, "notes": ["Our DFT code projects the states on free atoms' orbitals, made orthogonal by Löwdin's method, and our own script averages over energy, so counts and shares are approximate.", "A shell's centre is the mean energy of the middle 80% of its filled states, over all its element's atoms, and its marks are the means around their 10% and 90% points. Its count includes its share of the bonds, so a formally empty shell has one too.", "What a shell has below the lowest energy that is counted, as in the 2s bands of N, O and F, is left out, so its count can be short.", "Energies are from the Fermi level, and states are counted down to −12 eV. A shell may have gaps between its marks, so its centre is a mean and needn't be a level. Weight in a distant band can pull a mark far out, and the centre too.", "Densities of states are of both spins, and are converged to about 5%, except beside narrow peaks and in dips. Those at the Fermi level are averaged over about 0.1 eV, so beside a steep edge they take in its tail.", "The rest of the states lies in shells that aren't named, such as most elements' outer s, or in no orbital, as between the atoms. Most metals' empty p shells aren't projected on, so their neighbours' counts and shares take in part of that weight.", "The remaining notes are on the crystal's structure and ground state.", "r²SCAN can give a metal moments that are too large, or that the real one lacks, and can choose the wrong order."], "caution": "The crystal's structure or ground state is in some doubt; see the notes after the results.", "values": {"filled_shells": {"Mn 3d": {"electrons_per_atom": 5.4, "centre_eV": -2.89, "lower_mark_eV": -5.5, "upper_mark_eV": -0.9}, "Ni 3d": {"electrons_per_atom": 8.7, "centre_eV": -2.01, "lower_mark_eV": -4.4, "upper_mark_eV": -0.5}, "Rh 4d": {"electrons_per_atom": 8.5, "centre_eV": -2.15, "lower_mark_eV": -4.1, "upper_mark_eV": -0.5}, "N 2p": {"electrons_per_atom": 4.3, "centre_eV": -6.3, "lower_mark_eV": -7.8, "upper_mark_eV": -2.0}}, "states_at_the_fermi_level_per_eV_per_atom": 0.69, "mean_states_per_eV_per_atom_in_ranges_from_the_fermi_level": {"−1.5 to 0 eV": 1.62, "−0.3 to 0 eV": 0.91, "0 to 0.3 eV": 0.69, "0 to 1.5 eV": 0.43}, "shares_at_the_fermi_level_percent": {"Ni 3d": 44, "Rh 4d": 28, "Mn 3d": 11, "N 2p": 7, "the rest": 11}, "states_at_the_fermi_level_per_eV_per_atom_of_its_element": {"Mn 3d": 0.37, "Ni 3d": 0.76, "Rh 4d": 0.96, "N 2p": 0.26}}, "structure": {"cell": {"a": 3.764, "c": 3.892}, "sites": [["Mn", "1a", 0, 0, 0], ["Ni", "2e", 0, 0.5, 0.5], ["Rh", "1c", 0.5, 0.5, 0], ["N", "1b", 0, 0, 0.5]], "relaxed_in": "r²SCAN", "starting_structure": "a calculated one from the Alexandria database"}, "ground_state": {"method": "r²SCAN", "program": "our DFT code", "energy_above_hull_meV_per_atom": 89, "magnetic_order": "ferrimagnetic"}, "notes_on_the_results": {"notes": ["Within 1.5 eV of the Fermi level the density of states, per eV and atom and averaged over about 0.1 eV, is highest (2.06) at −1.10 eV. Within 1.5 eV of the Fermi level it is lowest (0.20) at +1.25 eV.", "The remaining notes are on the crystal's structure and ground state.", "In its magnetic order, a distortion shifts atoms by up to 0.02 Å, which is averaged out in the structure that is given.", "The ground state leaves out spin–orbit coupling, which is strong on Rh, and can change or remove the moments, and with them the order and any gap."]}, "run_times": {"this_property": ["Our DFT code, r²SCAN single point with density of states (20 atoms, 300 k-points, 1,620-point k-mesh for the density of states, spin-polarised): 2.8 min on 16 vCPUs (Intel Xeon)."]}}